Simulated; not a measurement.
{"formula": "K2Pb3I8", "space_group": "C2/m", "property": "Bader charges", "method": {"name": "r²SCAN+rVV10, with Bader's analysis of the density", "program": "our DFT code", "known_error": "In our tests on over 100 crystals, our DFT code's and VASP's mean charges of an element differed by 0.01 e in the median, and by about 0.3 e at most, in perchlorates, where our DFT code's match a calculation with all the electrons."}, "notes": ["Sites are numbered by element in the order of the structure's list, and are given only where an element's atoms differ by 0.05 e or more.", "A Bader charge is not an oxidation state: in a salt it's usually smaller, and in an alloy it also counts how the atoms share the space.", "Our own script averages the atoms' charges, and gives any maximum of the density on a bond between two like atoms of a non-metal or metalloid to those atoms.", "The values leave out spin–orbit coupling.", "The remaining notes are on the crystal's structure and ground state.", "Without spin–orbit coupling, the gap in r²SCAN+rVV10 of a halide of Tl or Pb is typically about 10% too narrow.", "With spin–orbit coupling a gap in r²SCAN+rVV10 is usually too narrow, so it needn't be nearer the real one than the gap without."], "structure": {"cell": {"a": 17.211, "b": 9.186, "c": 7.991, "beta": 107.46}, "sites": [["K", "4i", 0.2563, 0, 0.8348], ["Pb", "2a", 0, 0, 0], ["Pb", "4h", 0, 0.2587, 0.5], ["I", "4i", 0.1155, 0, 0.4032], ["I", "4i", 0.3818, 0, 0.564], ["I", "8j", 0.1122, 0.2457, 0.9032]], "relaxed_in": "r²SCAN+rVV10", "starting_structure": "a calculated one from the Alexandria database"}, "values": {"mean_charges_e": {"K": 0.84, "Pb": 1.02, "I": -0.59}, "charges_of_unlike_sites_e": {"I1": -0.58, "I2": -0.57, "I3": -0.62}, "mean_basin_volumes_Å3": {"K": 23.0, "Pb": 26.8, "I": 54.4}}, "ground_state": {"method": "r²SCAN+rVV10", "program": "our DFT code", "energy_above_hull_meV_per_atom": 31, "magnetic_order": "none"}, "notes_on_the_results": {"notes": ["The basins leave out 7% of the cell, where the density is under 0.001 electrons per bohr³."]}, "run_times": {"this_property": ["Our DFT code, r²SCAN+rVV10 single point with Bader charges (13 atoms, 72 k-points): 20 s on 16 vCPUs (Intel Xeon)."]}}